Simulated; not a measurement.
{"formula": "NbFe4Ir", "space_group": "F-43m", "property": "plasma frequency and Fermi velocity", "method": {"name": "r²SCAN", "program": "The DFT code and BoltzTraP2 26.3.1", "known_error": "In our tests on 28 metals, its plasma frequencies missed the measured ones by 13% in the median and were mostly too high, most of all in the magnets Fe and FeSn, at 1.7 and 2.6 times the measured."}, "notes": ["BoltzTraP2 interpolated the bands from 104 irreducible k-points. The sums over the Fermi surface are at 300 K, without spin–orbit coupling. The plasma frequency is Drude's, unscreened. All electrons are taken to have one mean free path λ, which isn't calculated. Correlations that make electrons heavier are left out.", "These are the figures of the magnetic order that is given, and can change much with that order.", "The remaining notes are on the crystal's structure and ground state.", "r²SCAN puts the magnetic metals Cr, Fe and Co too low in energy beside many of their compounds, so one that has been made can seem unstable, most of all where that element is among its competing phases.", "r²SCAN can give a metal moments that are too large, or that the real one lacks, and can choose the wrong order."], "values": {"plasma_frequency_eV": 2.83, "rms_fermi_velocity_1e5_m_per_s": 2.08, "resistivity_times_mean_free_path_1e-16_ohm_m2": 17.1, "spin_polarisation_of_current_percent": 61}, "structure": {"cell": {"a": 6.784}, "sites": [["Nb", "4a", 0, 0, 0], ["Fe", "16e", 0.6248, 0.6248, 0.6248], ["Ir", "4c", 0.25, 0.25, 0.25]], "relaxed_in": "r²SCAN", "starting_structure": "a calculated one from the Alexandria database"}, "ground_state": {"method": "r²SCAN", "program": "dft", "energy_above_hull_meV_per_atom": 67, "magnetic_order": "ferrimagnetic"}, "notes_on_the_results": {"notes": ["The mean plasma frequency is 2.54 eV for the majority spin and 1.25 eV for the minority spin, which add in squares. In these sums the two spins have 0.23 and 0.69 states per eV and atom, with root-mean-square velocities of 3.73 and 1.06 × 10⁵ m/s. With one relaxation time, the current's spin polarisation is 61%, in favour of the majority spin."]}, "run_times": {"this_property": ["r²SCAN single point with band energies, 2 runs (6 atoms, 11×11×11 k-mesh, spin-polarised): 26 s (bands at 45 k-points) and 35 s (bands at 104 k-points) on 4 vCPUs (AMD EPYC).", "r²SCAN single point with band energies (6 atoms, 11×11×11 k-mesh, bands at 320 k-points, spin-polarised): 25 s on 16 vCPUs (AMD EPYC).", "BoltzTraP2, band interpolation and Boltzmann transport, 2 runs (6 atoms, 9 bands): 5 s (45 irreducible k-points) and 5 s (104 irreducible k-points) on 4 vCPUs (AMD EPYC).", "Together these used 11 vCPU-minutes."]}}